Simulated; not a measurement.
{"formula": "RaHfTeO6", "space_group": "P-31c", "property": "electric field gradients and quadrupole couplings", "method": {"name": "r²SCAN", "program": "dft", "known_error": "In our tests on 74 crystals, 83 quadrupole couplings of various elements lay typically 10% from the measured ones, and within 25% four times in five, though small ones can be far off."}, "notes": ["The gradients are for atoms at rest. Vzz is the tensor's principal value of largest size. A coupling is the size of eQVzz/h, for the isotope's tabulated quadrupole moment Q (Stone, IAEA, INDC(NDS)-0833, 2021).", "Spin–orbit coupling is left out, which can move the gradients at and beside Hf and Te. In our tests it moved some heavy elements' by next to nothing, and Bi's in Bi₂Se₃ by over half.", "We haven't compared a gradient at Ra with measurement, so the known error doesn't cover it.", "The remaining notes are on the crystal's structure and ground state.", "Nearly all the compounds of Ra from which the hull is built are copies of like elements' compounds, so a missing competing phase is likelier than usual.", "The gap in r²SCAN is typically 20 to 30% too narrow, by our tests."], "values": {"sites": {"Ra": {"Vzz_1e21_V_per_m2": -20.8, "asymmetry": 0.0}, "Hf": {"Vzz_1e21_V_per_m2": 15.3, "asymmetry": 0.0, "isotope": "177Hf", "quadrupole_coupling_size_MHz": 1250, "highest_NQR_line_MHz": 268}, "Te": {"Vzz_1e21_V_per_m2": -0.162, "asymmetry": 0.0}, "O": {"Vzz_1e21_V_per_m2": 10.0, "asymmetry": 0.12, "Vzz_axis": "towards a neighbouring Te", "isotope": "17O", "quadrupole_coupling_size_MHz": 6.19, "highest_NQR_line_MHz": 1.85}}}, "structure": {"cell": {"a": 5.436, "c": 11.746}, "sites": [["Ra", "2b", 0, 0, 0], ["Hf", "2c", "1/3", "2/3", 0.25], ["Te", "2d", "2/3", "1/3", 0.25], ["O", "12i", 0.021, 0.4006, 0.6555]], "relaxed_in": "r²SCAN", "starting_structure": "a guess, made by putting other elements into another crystal's structure, with its cell estimated from like compounds, by learned potentials and a fit to DFT's volumes"}, "ground_state": {"method": "r²SCAN", "program": "dft", "energy_above_hull_meV_per_atom": 0, "magnetic_order": "none"}, "notes_on_the_results": {"notes": ["Among the atoms of O, Vzz lies along 6 different directions.", "By Löwdin's projections, O's p orbital along the axis of Vzz holds 1.51 electrons, and the two across it 1.76 each on average. These counts move charge from anions to cations, so they compare only between sites with like neighbours, and to about 0.03 electron. In our tests such counts followed large changes of a gradient, but not always those of about 10%."]}, "run_times": {"this_property": ["r²SCAN single point with electric field gradients (18 atoms, 196 k-points): 36 s on 4 vCPUs (Intel Xeon).", "r²SCAN single point (18 atoms, 196 k-points): 38 s on 4 vCPUs (Intel Xeon).", "Together these used 4.9 vCPU-minutes."]}}